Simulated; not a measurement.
{"formula": "BaZn3(CO3)4", "space_group": "R32", "property": "infrared spectrum", "method": {"name": "r²SCAN, from the harmonic vibrations at Γ and the Born charges", "program": "dft", "known_error": "In our tests of r²SCAN on 200 measured infrared and Raman lines of 41 crystals, half of the frequencies were within 1.6% and nine in ten within 7%, soft ones worst, but no intensity was compared with a measurement."}, "notes": ["By symmetry, the optical modes are 7A1, seen in Raman spectra alone; 12A2, seen in infrared spectra alone; and 19E, seen in both Raman and infrared spectra.", "Only a few kinds of bond are examined in naming a mode's motion, so it may also stretch others.", "The lines are at their harmonic, transverse frequencies, and a negative one is imaginary. Stability away from Γ wasn't calculated. Intensities are areas, averaged over directions and for a mole of the formula as it's written. A relative one has the largest as 100, and is null where symmetry forbids the line. Brackets give the direction of the field that is absorbed. Only the main shares of the kinetic energy are given.", "The remaining notes are on the crystal's structure and ground state.", "The gap in r²SCAN is typically 20 to 30% too narrow, by our tests."], "caution": "Some of these results are doubtful; see the notes after them.", "structure": {"cell": {"a": 9.662, "c": 8.147}, "sites": [["Ba", "3a", 0, 0, 0], ["Zn", "9d", 0.5454, 0, 0], ["C", "3b", 0, 0, 0.5], ["C", "9e", 0.4519, 0, 0.5], ["O", "9e", 0.5874, 0, 0.5], ["O", "9e", 0.8661, 0, 0.5], ["O", "18f", 0.0093, 0.2131, 0.1995]], "relaxed_in": "r²SCAN", "starting_structure": "a calculated one from the Alexandria database"}, "values": {"infrared_active_lines": 31, "strongest_line_cm-1": null, "as_calculated_for_the_unstable_structure": {"strongest_line_cm-1": 1368, "its_intensity_km_per_mol": 7531, "total_intensity_km_per_mol": 15804, "highest_polar_longitudinal_frequency_cm-1": 1608, "lines": [{"frequency_cm-1": -34, "symmetry": "A2 (∥ c)", "relative_intensity": 0, "raman_active": false, "kinetic_energy": "Ba 41%, O 41%"}, {"frequency_cm-1": 59, "symmetry": "E (⊥ c)", "relative_intensity": 0, "raman_active": true, "kinetic_energy": "Ba 49%, O 30%, Zn 17%"}, {"frequency_cm-1": 85, "symmetry": "A2 (∥ c)", "relative_intensity": 3, "raman_active": false, "kinetic_energy": "Zn 63%, O 33%"}, {"frequency_cm-1": 105, "symmetry": "E (⊥ c)", "relative_intensity": 0, "raman_active": true, "kinetic_energy": "Zn 52%, O 40%"}, {"frequency_cm-1": 117, "symmetry": "A1", "relative_intensity": null, "raman_active": true, "kinetic_energy": "Zn 62%, O 30%"}, {"frequency_cm-1": 125, "symmetry": "E (⊥ c)", "relative_intensity": 1, "raman_active": true, "kinetic_energy": "Zn 49%, O 46%"}, {"frequency_cm-1": 128, "symmetry": "A2 (∥ c)", "relative_intensity": 0, "raman_active": false, "kinetic_energy": "O 79%"}, {"frequency_cm-1": 139, "symmetry": "E (⊥ c)", "relative_intensity": 6, "raman_active": true, "kinetic_energy": "O 56%, Zn 38%"}, {"frequency_cm-1": 158, "symmetry": "A2 (∥ c)", "relative_intensity": 0, "raman_active": false, "kinetic_energy": "Zn 44%, O 41%"}, {"frequency_cm-1": 170, "symmetry": "E (⊥ c)", "relative_intensity": 4, "raman_active": true, "kinetic_energy": "Zn 61%, O 28%"}, {"frequency_cm-1": 187, "symmetry": "A2 (∥ c)", "relative_intensity": 0, "raman_active": false, "kinetic_energy": "O 73%, Zn 16%"}, {"frequency_cm-1": 198, "symmetry": "E (⊥ c)", "relative_intensity": 4, "raman_active": true, "kinetic_energy": "O 74%, Zn 18%"}, {"frequency_cm-1": 198, "symmetry": "A1", "relative_intensity": null, "raman_active": true, "kinetic_energy": "O 63%, Zn 33%"}, {"frequency_cm-1": 243, "symmetry": "E (⊥ c)", "relative_intensity": 6, "raman_active": true, "kinetic_energy": "O 80%", "motion": "shifts CO₃ groups"}, {"frequency_cm-1": 269, "symmetry": "A2 (∥ c)", "relative_intensity": 0, "raman_active": false, "kinetic_energy": "O 83%", "motion": "stretches Zn–O"}, {"frequency_cm-1": 270, "symmetry": "E (⊥ c)", "relative_intensity": 0, "raman_active": true, "kinetic_energy": "O 84%", "motion": "stretches Zn–O"}, {"frequency_cm-1": 290, "symmetry": "E (⊥ c)", "relative_intensity": 4, "raman_active": true, "kinetic_energy": "O 91%", "motion": "turns CO₃ groups"}, {"frequency_cm-1": 291, "symmetry": "A2 (∥ c)", "relative_intensity": 0, "raman_active": false, "kinetic_energy": "O 79%", "motion": "shifts CO₃ groups"}, {"frequency_cm-1": 306, "symmetry": "A2 (∥ c)", "relative_intensity": 3, "raman_active": false, "kinetic_energy": "O 75%", "motion": "stretches Zn–O"}, {"frequency_cm-1": 321, "symmetry": "E (⊥ c)", "relative_intensity": 3, "raman_active": true, "kinetic_energy": "O 76%", "motion": "stretches Zn–O"}, {"frequency_cm-1": 352, "symmetry": "E (⊥ c)", "relative_intensity": 0, "raman_active": true, "kinetic_energy": "O 85%"}, {"frequency_cm-1": 376, "symmetry": "A1", "relative_intensity": null, "raman_active": true, "kinetic_energy": "O 87%", "motion": "turns CO₃ groups"}, {"frequency_cm-1": 678, "symmetry": "E (⊥ c)", "relative_intensity": 0, "raman_active": true, "kinetic_energy": "O 93%", "motion": "bends CO₃ groups"}, {"frequency_cm-1": 696, "symmetry": "E (⊥ c)", "relative_intensity": 0, "raman_active": true, "kinetic_energy": "O 92%", "motion": "bends CO₃ groups"}, {"frequency_cm-1": 698, "symmetry": "A1", "relative_intensity": null, "raman_active": true, "kinetic_energy": "O 94%", "motion": "bends CO₃ groups"}, {"frequency_cm-1": 712, "symmetry": "A2 (∥ c)", "relative_intensity": 0, "raman_active": false, "kinetic_energy": "O 91%", "motion": "bends CO₃ groups"}, {"frequency_cm-1": 726, "symmetry": "E (⊥ c)", "relative_intensity": 0, "raman_active": true, "kinetic_energy": "O 89%", "motion": "bends CO₃ groups"}, {"frequency_cm-1": 838, "symmetry": "A2 (∥ c)", "relative_intensity": 2, "raman_active": false, "kinetic_energy": "C 79%, O 21%", "motion": "bends CO₃ groups"}, {"frequency_cm-1": 851, "symmetry": "E (⊥ c)", "relative_intensity": 0, "raman_active": true, "kinetic_energy": "C 77%, O 23%", "motion": "bends CO₃ groups"}, {"frequency_cm-1": 864, "symmetry": "A2 (∥ c)", "relative_intensity": 0, "raman_active": false, "kinetic_energy": "C 77%, O 23%", "motion": "bends CO₃ groups"}, {"frequency_cm-1": 1068, "symmetry": "A1", "relative_intensity": null, "raman_active": true, "kinetic_energy": "O 99%", "motion": "stretches C–O symmetrically"}, {"frequency_cm-1": 1094, "symmetry": "E (⊥ c)", "relative_intensity": 4, "raman_active": true, "kinetic_energy": "O 96%", "motion": "stretches C–O symmetrically"}, {"frequency_cm-1": 1111, "symmetry": "A1", "relative_intensity": null, "raman_active": true, "kinetic_energy": "O 98%", "motion": "stretches C–O symmetrically"}, {"frequency_cm-1": 1368, "symmetry": "E (⊥ c)", "relative_intensity": 100, "raman_active": true, "kinetic_energy": "C 72%, O 28%", "motion": "stretches C–O antisymmetrically"}, {"frequency_cm-1": 1382, "symmetry": "E (⊥ c)", "relative_intensity": 0, "raman_active": true, "kinetic_energy": "C 72%, O 28%", "motion": "stretches C–O antisymmetrically"}, {"frequency_cm-1": 1398, "symmetry": "A1", "relative_intensity": null, "raman_active": true, "kinetic_energy": "C 71%, O 28%", "motion": "stretches C–O antisymmetrically"}, {"frequency_cm-1": 1497, "symmetry": "A2 (∥ c)", "relative_intensity": 2, "raman_active": false, "kinetic_energy": "C 73%, O 27%", "motion": "stretches C–O antisymmetrically"}, {"frequency_cm-1": 1522, "symmetry": "E (⊥ c)", "relative_intensity": 60, "raman_active": true, "kinetic_energy": "C 72%, O 28%", "motion": "stretches C–O antisymmetrically"}]}}, "ground_state": {"method": "r²SCAN", "program": "dft", "energy_above_hull_meV_per_atom": 55, "magnetic_order": "none"}, "notes_on_the_results": {"notes": ["No line or strength counts as a value, since the structure is unstable.", "The Born charges, as means over directions and each element's atoms, are 2.71 for Ba, 2.58 for Zn, 2.32 for C and −1.64 for O. A line's dipole needn't follow from the mean Born charges, since their principal values run from 0.23 to 3.49 for C and from −2.96 to −0.77 for O.", "An imaginary frequency means that in r²SCAN the crystal would distort along that vibration. Moving the atoms along the vibration at 34i cm⁻¹ would lower the space group to R3."]}, "run_times": {"this_property": ["r²SCAN DFPT Γ-point phonons, permittivity and Born charges with their ground state (20 atoms, 54 k-points, further k-points of its own for the field's response): 81 s on 16 vCPUs (Intel Xeon)."]}}